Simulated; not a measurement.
{"formula": "Ca2Ir3PdGa4", "space_group": "P-4m2", "property": "surface energy and work function", "of": {"face": "(1 0 1)", "terminations": ["half a plane of Ca, with PdGa at 0.97 Å beneath it as cut", "half a plane of Ca, with IrGa at 0.97 Å beneath it as cut"]}, "method": {"name": "r²SCAN on a slab", "program": "dft", "known_error": "In our r²SCAN tests, work functions were 0.2 eV too low on average and up to 0.7 (37 faces of 16 crystals), and five elements' mean surface energies within 21% of measurement; compounds' are untested."}, "notes": ["The surface stress is rough: in our test on one face of a metal, it went from 0.8 to 1.9 N/m with the mesh and the thickness.", "The cut leaves half of one plane on each side, and a face that ends in a whole plane can have very different values.", "The cut breaks 21.4 Ca–Ga (3.22 to 3.33 Å), 10.7 Ca–Ir (3.22 to 3.31 Å), 6.4 Ir–Ga (2.49 to 2.50 Å), 4.3 Ga–Ga (2.98 Å), 4.3 Ir–Pd (2.98 Å), 2.1 Ca–Pd (3.31 Å) and 2.1 Pd–Ga (2.49 Å) bonds per nm², for the two new faces together.", "The slab's two sides differ, so its energy and stress are their means, and any pair of numbers is in the order of the terminations.", "The slab is bare and stoichiometric. A learned potential (PET-OMat) chose its cut and starting positions, from which r²SCAN relaxed it, with its middle held. A reconstruction may have been missed, and no other thickness was tried.", "The values leave out spin–orbit coupling."], "structure": {"cell": {"a": 4.209, "c": 10.284}, "sites": [["Ca", "2g", 0, 0.5, 0.2488], ["Ir", "1a", 0, 0, 0], ["Ir", "2g", 0, 0.5, 0.6318], ["Pd", "1b", 0.5, 0.5, 0], ["Ga", "1c", 0.5, 0.5, 0.5], ["Ga", "1d", 0, 0, 0.5], ["Ga", "2g", 0, 0.5, 0.8704]], "relaxed_in": "r²SCAN", "starting_structure": "a calculated one from the Alexandria database", "slab": {"atoms": 30, "thickness_A": 11.7, "surface_cell": {"a": 4.21, "b": 11.11, "gamma": 90.0}}}, "values": {"mean_surface_energy_J_per_m2": 1.33, "work_function_eV": [3.22, 3.45], "mean_tensile_surface_stress_averaged_over_directions_N_per_m": 1.0, "outer_atoms_move_out_from_slab_middle_A": [{"Ca": -0.32}, {"Ca": -0.28}]}, "ground_state": {"method": "r²SCAN", "program": "dft", "energy_above_hull_meV_per_atom": 0, "magnetic_order": "none"}, "notes_on_the_results": {"notes": ["Another cut of this face gives 1.35 J/m², as the mean of its two sides."]}, "run_times": {"this_property": ["The learned potential PET-OMat, first guess at the structure, which DFT may not use (10 atoms): 17 s on 4 vCPUs (AMD EPYC).", "The learned potential PET-OMat, screening and relaxations of candidate slabs, 3 runs (at most 112 atoms): from 26 s (1 face) to 5.7 min (13 faces) on 16 vCPUs (AMD EPYC), summing to 7.0 min.", "r²SCAN relaxation in a fixed cell, 4 runs (cell with vacuum): from 44 s (30 atoms, 36 k-points, 5 steps) to 65 s (30 atoms, 36 k-points, 4 steps) on 16 vCPUs, summing to 3.5 min.", "r²SCAN single point, 7 runs: from 24 s (20 atoms, 169 k-points, cell with vacuum) to 90 s (30 atoms, 65 k-points, cell with vacuum) on 16 vCPUs, summing to 5.9 min.", "Together these used 4.4 vCPU-hours.", "These runs were for 4 cuts of its faces together."]}}